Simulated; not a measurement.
{"series": "XPS lines: The electrode's outermost Ti site at interface 1, in a stack of monoclinic HfO₂(001) between Ti₃AlC(001) electrodes, by what takes it", "what_changes": "what takes it. The atom with the hole differs too, as each member says", "about": "These values are gathered from the members' own records, and the series may have further members that aren't given here. A pair of members is compared in the methods that have both. The methods disagree on it if two put it in opposite orders, each by more than any stated margin, and it's otherwise too close to tell if one is within that margin. Signs are counted likewise. A percentage is null where the mean size is within the margin. Agreement between methods doesn't show that they're right.", "quantities": [{"quantity": "the change that the defect makes in an atom's Al 2p binding energy, in eV", "methods_and_checks": ["XPS binding energies by ΔSCF in VASP 6.6.1, with plane waves to 420 eV and PAW potentials, in the meta-GGA r²SCAN, the meta-GGA LAK and the GGA PBEsol, each self-consistent. A binding energy is the total energy with one core electron taken from one atom, less the ground state's, with the atoms held. The valence electrons relax about the hole. The hole is spherical and has no spin, and the other core electrons are frozen, so there are no multiplets, spin–orbit splittings, satellites or widths. The structures were relaxed beforehand in our DFT code's r²SCAN. The runs have the one k-point (¼, ¼, 0), 0.2 eV of Gaussian smearing and no spin. The electron goes to the Fermi level, so the cell stays neutral. The hole's periodic images are removed by this study's own model of a Gaussian charge between grounded plates, with the oxide's calculated optical permittivity. The metal's electrons screen the hole, partly on its own atom, whose gain is counted in the bands within about 1 eV of the Fermi level. Holes are made only in the metal and within about 5.5 Å of it, since in so small a cell a further one and its images can pull the oxide's conduction band down to the Fermi level. The defect has the lowest form that a search found near its site, from starts that were built by rule or proposed by learned potentials. It's named as it was built, and its bonds show what it became. Only a few of the added and near atoms have a hole. Most near ones were picked for a bond to an added atom or for the largest change of their potential in our DFT code, so they aren't typical. The Fermi level sets its charge. Its own images are removed by that model too, with the static permittivity and a charge that is fitted to the far atoms' levels. Each binding energy is calculated as a difference from the same line in a gas, and put on an absolute scale by the measured Al 2p at 79.33 eV in Al(C₅H₇O₂)₃ (as given in Schaaf, Lawrence Berkeley Laboratory preprint LBL-4176, 1975, on an old scale that is probably about 0.2 eV low). A shift uses no measured value. Against measurements, this study's HSE06 values (r²SCAN's at metals) were off on average by 0.32 eV (28.4%) in 55 shifts of atoms at interfaces or defects (with the right sign in 50 of the 51 of 0.3 eV or more), 0.33 eV (12.1%) in 16 shifts between layers (with the right sign in 16 of the 16 of 0.3 eV or more) and 0.42 eV (42% of a typical shift of 1 eV) in 38 lines counted from another element's or from a metal's Fermi level. Our marks are 25% with nine right signs in ten for each of the first two groups, and 0.5 eV for the third. By those, the first misses. Without GeO₂'s values, whose miss led us to change Ge's PAW file, the first group was 0.29 eV (26.6%) off, and the first misses. 49 more measured values have no calculated one. A measured peak's assignment to a bonding is itself often inferred, and some were measured on another shell, as Ga's and Ge's 3d. As a test of the frozen core, HSE06's shifts between gas molecules were set against all-electron ΔSCF in PySCF: Al 2p was, on average over 2 shifts, 0.15 eV (12%) off. Each value is one atom's, in one small model, and atoms of one bonding differ by a few tenths of an eV in a glass. The core is frozen but for the hole."], "members": [{"member": "Al in place of Ti (built at Ti95), in the electrode's outer plane at interface 1: Al93, bonded to the added Al, with bonds to seven Ti, one Al and one Hf", "r²SCAN": 0.19, "LAK": 0.19, "PBEsol": 0.19}, {"member": "La in place of Ti (built at Ti95), 0.5 Å outside the electrode's outer plane at interface 1: Al96, 3.2 Å from the defect's centre, with bonds to seven Ti and one O", "note": "With the defect, O105 lies 1.5 Å from its own site in the clean stack.", "r²SCAN": -0.23, "LAK": -0.23, "PBEsol": -0.23}, {"member": "Si in place of Ti (built at Ti95), in the electrode's outer plane at interface 1: Al87, 2.8 Å from the defect's centre, with bonds to six Ti and one O", "note": "With the defect, O105 lies 2.3 Å from its own site in the clean stack.", "r²SCAN": 0.84, "LAK": 0.82, "PBEsol": 0.71}, {"member": "a vacancy of Ti (built at Ti95), in the electrode's outer plane at interface 1: Al87, 2.7 Å from the defect's centre, with bonds to five Ti and one O", "note": "With the defect, O105 lies 1.9 Å from its own site in the clean stack.", "r²SCAN": 0.75, "LAK": 0.71, "PBEsol": 0.64}], "agreement": {"margin": 0.1, "all methods": {"on_each_member's_sign": {"agree": 4, "disagree": 0}, "on_each_pair's_order": {"agree": 5, "disagree": 0, "too_close_to_tell": 1}}, "LAK against r²SCAN": {"on_each_member's_sign": {"agree": 4, "disagree": 0}, "on_each_pair's_order": {"agree": 5, "disagree": 0, "too_close_to_tell": 1}, "mean_difference": -0.015, "mean_absolute_difference_as_percent_of_the_mean_size": 3.0, "mean_absolute_difference_in_changes_between_members_as_percent_of_their_mean_size": 3.7}, "PBEsol against r²SCAN": {"on_each_member's_sign": {"agree": 4, "disagree": 0}, "on_each_pair's_order": {"agree": 5, "disagree": 0, "too_close_to_tell": 1}, "mean_difference": -0.06, "mean_absolute_difference_as_percent_of_the_mean_size": 11.9, "mean_absolute_difference_in_changes_between_members_as_percent_of_their_mean_size": 13.3}}}, {"quantity": "the change that the defect makes in an atom's C 1s binding energy, in eV", "methods_and_checks": ["XPS binding energies by ΔSCF in VASP 6.6.1, with plane waves to 420 eV and PAW potentials, in the meta-GGA r²SCAN, the meta-GGA LAK and the GGA PBEsol, each self-consistent. A binding energy is the total energy with one core electron taken from one atom, less the ground state's, with the atoms held. The valence electrons relax about the hole. The hole is spherical and has no spin, and the other core electrons are frozen, so there are no multiplets, spin–orbit splittings, satellites or widths. The structures were relaxed beforehand in our DFT code's r²SCAN. The runs have the one k-point (¼, ¼, 0), 0.2 eV of Gaussian smearing and no spin. The electron goes to the Fermi level, so the cell stays neutral. The hole's periodic images are removed by this study's own model of a Gaussian charge between grounded plates, with the oxide's calculated optical permittivity. The metal's electrons screen the hole, partly on its own atom, whose gain is counted in the bands within about 1 eV of the Fermi level. Holes are made only in the metal and within about 5.5 Å of it, since in so small a cell a further one and its images can pull the oxide's conduction band down to the Fermi level. The defect has the lowest form that a search found near its site, from starts that were built by rule or proposed by learned potentials. It's named as it was built, and its bonds show what it became. Only a few of the added and near atoms have a hole. Most near ones were picked for a bond to an added atom or for the largest change of their potential in our DFT code, so they aren't typical. The Fermi level sets its charge. Its own images are removed by that model too, with the static permittivity and a charge that is fitted to the far atoms' levels. Each binding energy is calculated as a difference from the same line in a gas, and put on an absolute scale by the measured C 1s at 290.91 eV in CH₄ (as given in Huang, J. Chem. Theory Comput., 20, 7990, 2024). A shift uses no measured value. Against measurements, this study's HSE06 values (r²SCAN's at metals) were off on average by 0.32 eV (28.4%) in 55 shifts of atoms at interfaces or defects (with the right sign in 50 of the 51 of 0.3 eV or more), 0.33 eV (12.1%) in 16 shifts between layers (with the right sign in 16 of the 16 of 0.3 eV or more) and 0.42 eV (42% of a typical shift of 1 eV) in 38 lines counted from another element's or from a metal's Fermi level. Our marks are 25% with nine right signs in ten for each of the first two groups, and 0.5 eV for the third. By those, the first misses. Without GeO₂'s values, whose miss led us to change Ge's PAW file, the first group was 0.29 eV (26.6%) off, and the first misses. 49 more measured values have no calculated one. A measured peak's assignment to a bonding is itself often inferred, and some were measured on another shell, as Ga's and Ge's 3d. As a test of the frozen core, HSE06's shifts between gas molecules were set against all-electron ΔSCF in PySCF: C 1s was, on average over 6 shifts, 0.09 eV (2%) off, mostly too large. Each value is one atom's, in one small model, and atoms of one bonding differ by a few tenths of an eV in a glass. The core is frozen but for the hole."], "members": [{"member": "Al in place of Ti (built at Ti95), in the electrode's outer plane at interface 1: C80, bonded to the added Al, with bonds to five Ti and one Al", "r²SCAN": 0.07, "LAK": 0.07, "PBEsol": 0.05}, {"member": "La in place of Ti (built at Ti95), 0.5 Å outside the electrode's outer plane at interface 1: C80, bonded to the added La, with bonds to five Ti and one La", "note": "With the defect, O105 lies 1.5 Å from its own site in the clean stack.", "r²SCAN": -0.16, "LAK": -0.19, "PBEsol": -0.15}, {"member": "Si in place of Ti (built at Ti95), in the electrode's outer plane at interface 1: C80, bonded to the added Si, with bonds to five Ti and one Si", "note": "With the defect, O105 lies 2.3 Å from its own site in the clean stack.", "r²SCAN": 0.35, "LAK": 0.37, "PBEsol": 0.31}, {"member": "a vacancy of Ti (built at Ti95), in the electrode's outer plane at interface 1: C80, 2.1 Å from the defect's centre, with bonds to five Ti", "note": "With the defect, O105 lies 1.9 Å from its own site in the clean stack.", "r²SCAN": -0.29, "LAK": -0.34, "PBEsol": -0.27}], "agreement": {"margin": 0.1, "all methods": {"on_each_member's_sign": {"agree": 3, "disagree": 0, "too_close_to_tell": 1}, "on_each_pair's_order": {"agree": 6, "disagree": 0}}, "LAK against r²SCAN": {"on_each_member's_sign": {"agree": 3, "disagree": 0, "too_close_to_tell": 1}, "on_each_pair's_order": {"agree": 6, "disagree": 0}, "mean_difference": -0.015, "mean_absolute_difference_as_percent_of_the_mean_size": 11.5, "mean_absolute_difference_in_changes_between_members_as_percent_of_their_mean_size": 11.2}, "PBEsol against r²SCAN": {"on_each_member's_sign": {"agree": 3, "disagree": 0, "too_close_to_tell": 1}, "on_each_pair's_order": {"agree": 6, "disagree": 0}, "mean_difference": -0.0075, "mean_absolute_difference_as_percent_of_the_mean_size": 10.3, "mean_absolute_difference_in_changes_between_members_as_percent_of_their_mean_size": 9.8}}}, {"quantity": "the change that the defect makes in an atom's O 1s binding energy, in eV", "methods_and_checks": ["XPS binding energies by ΔSCF in VASP 6.6.1, with plane waves to 420 eV and PAW potentials, in the meta-GGA r²SCAN, the meta-GGA LAK and the GGA PBEsol, each self-consistent. A binding energy is the total energy with one core electron taken from one atom, less the ground state's, with the atoms held. The valence electrons relax about the hole. The hole is spherical and has no spin, and the other core electrons are frozen, so there are no multiplets, spin–orbit splittings, satellites or widths. The structures were relaxed beforehand in our DFT code's r²SCAN. The runs have the one k-point (¼, ¼, 0), 0.2 eV of Gaussian smearing and no spin. The electron goes to the Fermi level, so the cell stays neutral. The hole's periodic images are removed by this study's own model of a Gaussian charge between grounded plates, with the oxide's calculated optical permittivity. The metal's electrons screen the hole, partly on its own atom, whose gain is counted in the bands within about 1 eV of the Fermi level. Holes are made only in the metal and within about 5.5 Å of it, since in so small a cell a further one and its images can pull the oxide's conduction band down to the Fermi level. The defect has the lowest form that a search found near its site, from starts that were built by rule or proposed by learned potentials. It's named as it was built, and its bonds show what it became. Only a few of the added and near atoms have a hole. Most near ones were picked for a bond to an added atom or for the largest change of their potential in our DFT code, so they aren't typical. The Fermi level sets its charge. Its own images are removed by that model too, with the static permittivity and a charge that is fitted to the far atoms' levels. Each binding energy is calculated as a difference from the same line in a gas, and put on an absolute scale by the measured O 1s at 539.9 eV in H₂O (as given in Huang, J. Chem. Theory Comput., 20, 7990, 2024). A shift uses no measured value. Against measurements, this study's HSE06 values (r²SCAN's at metals) were off on average by 0.32 eV (28.4%) in 55 shifts of atoms at interfaces or defects (with the right sign in 50 of the 51 of 0.3 eV or more), 0.33 eV (12.1%) in 16 shifts between layers (with the right sign in 16 of the 16 of 0.3 eV or more) and 0.42 eV (42% of a typical shift of 1 eV) in 38 lines counted from another element's or from a metal's Fermi level. Our marks are 25% with nine right signs in ten for each of the first two groups, and 0.5 eV for the third. By those, the first misses. Without GeO₂'s values, whose miss led us to change Ge's PAW file, the first group was 0.29 eV (26.6%) off, and the first misses. 49 more measured values have no calculated one. A measured peak's assignment to a bonding is itself often inferred, and some were measured on another shell, as Ga's and Ge's 3d. Of the shifts in the first two groups, O's 12 were 0.50 eV (32.1%) off. As a test of the frozen core, HSE06's shifts between gas molecules were set against all-electron ΔSCF in PySCF: O 1s was, on average over 15 shifts, 0.02 eV (1%) off. Each value is one atom's, in one small model, and atoms of one bonding differ by a few tenths of an eV in a glass. The core is frozen but for the hole."], "members": [{"member": "Al in place of Ti (built at Ti95), in the electrode's outer plane at interface 1: O105, bonded to the added Al, with bonds to two Hf and one Al", "r²SCAN": 0.07, "LAK": 0.06, "PBEsol": 0.1}, {"member": "La in place of Ti (built at Ti95), 0.5 Å outside the electrode's outer plane at interface 1: O105, bonded to the added La, with bonds to two Hf and one La", "note": "With the defect, O105 lies 1.5 Å from its own site in the clean stack.", "r²SCAN": -0.24, "LAK": -0.23, "PBEsol": -0.24}, {"member": "Si in place of Ti (built at Ti95), in the electrode's outer plane at interface 1: O105, 3.1 Å from the defect's centre, with bonds to two Hf and one Al", "note": "With the defect, O105 lies 2.3 Å from its own site in the clean stack.", "r²SCAN": 0.11, "LAK": 0.1, "PBEsol": 0.13}, {"member": "a vacancy of Ti (built at Ti95), in the electrode's outer plane at interface 1: O105, 2.7 Å from the defect's centre, with bonds to two Hf and one Al", "note": "With the defect, O105 lies 1.9 Å from its own site in the clean stack.", "r²SCAN": 0.29, "LAK": 0.31, "PBEsol": 0.26}], "agreement": {"margin": 0.1, "all methods": {"on_each_member's_sign": {"agree": 2, "disagree": 0, "too_close_to_tell": 2}, "on_each_pair's_order": {"agree": 5, "disagree": 0, "too_close_to_tell": 1}}, "LAK against r²SCAN": {"on_each_member's_sign": {"agree": 2, "disagree": 0, "too_close_to_tell": 2}, "on_each_pair's_order": {"agree": 5, "disagree": 0, "too_close_to_tell": 1}, "mean_difference": 0.0025, "mean_absolute_difference_as_percent_of_the_mean_size": 7.0, "mean_absolute_difference_in_changes_between_members_as_percent_of_their_mean_size": 6.7}, "PBEsol against r²SCAN": {"on_each_member's_sign": {"agree": 3, "disagree": 0, "too_close_to_tell": 1}, "on_each_pair's_order": {"agree": 5, "disagree": 0, "too_close_to_tell": 1}, "mean_difference": 0.005, "mean_absolute_difference_as_percent_of_the_mean_size": 11.3, "mean_absolute_difference_in_changes_between_members_as_percent_of_their_mean_size": 12.3}}}, {"quantity": "the change that the defect makes in an atom's Hf 4f binding energy, in eV", "methods_and_checks": ["XPS binding energies by ΔSCF in VASP 6.6.1, with plane waves to 420 eV and PAW potentials, in the meta-GGA r²SCAN, the meta-GGA LAK and the GGA PBEsol, each self-consistent. A binding energy is the total energy with one core electron taken from one atom, less the ground state's, with the atoms held. The valence electrons relax about the hole. The hole is spherical and has no spin, and the other core electrons are frozen, so there are no multiplets, spin–orbit splittings, satellites or widths. The structures were relaxed beforehand in our DFT code's r²SCAN. The runs have the one k-point (¼, ¼, 0), 0.2 eV of Gaussian smearing and no spin. The electron goes to the Fermi level, so the cell stays neutral. The hole's periodic images are removed by this study's own model of a Gaussian charge between grounded plates, with the oxide's calculated optical permittivity. The metal's electrons screen the hole, partly on its own atom, whose gain is counted in the bands within about 1 eV of the Fermi level. Holes are made only in the metal and within about 5.5 Å of it, since in so small a cell a further one and its images can pull the oxide's conduction band down to the Fermi level. The defect has the lowest form that a search found near its site, from starts that were built by rule or proposed by learned potentials. It's named as it was built, and its bonds show what it became. Only a few of the added and near atoms have a hole. Most near ones were picked for a bond to an added atom or for the largest change of their potential in our DFT code, so they aren't typical. The Fermi level sets its charge. Its own images are removed by that model too, with the static permittivity and a charge that is fitted to the far atoms' levels. Each binding energy is calculated as a difference from the same line in a gas. A shift uses no measured value. Against measurements, this study's HSE06 values (r²SCAN's at metals) were off on average by 0.32 eV (28.4%) in 55 shifts of atoms at interfaces or defects (with the right sign in 50 of the 51 of 0.3 eV or more), 0.33 eV (12.1%) in 16 shifts between layers (with the right sign in 16 of the 16 of 0.3 eV or more) and 0.42 eV (42% of a typical shift of 1 eV) in 38 lines counted from another element's or from a metal's Fermi level. Our marks are 25% with nine right signs in ten for each of the first two groups, and 0.5 eV for the third. By those, the first misses. Without GeO₂'s values, whose miss led us to change Ge's PAW file, the first group was 0.29 eV (26.6%) off, and the first misses. 49 more measured values have no calculated one. A measured peak's assignment to a bonding is itself often inferred, and some were measured on another shell, as Ga's and Ge's 3d. As a test of the frozen core, HSE06's shifts between gas molecules were set against all-electron ΔSCF in PySCF: Hf 4f was, on average over 3 shifts, 0.29 eV (21%) too large. Each value is one atom's, in one small model, and atoms of one bonding differ by a few tenths of an eV in a glass. The core is frozen but for the hole."], "members": [{"member": "La in place of Ti (built at Ti95), 0.5 Å outside the electrode's outer plane at interface 1: Hf109, bonded to the added La, with bonds to four O, one Al and one La", "note": "With the defect, O105 lies 1.5 Å from its own site in the clean stack. In r²SCAN, LAK and PBEsol the hole on Hf109 with the defect takes much of an electron from the metal, so its line is a well-screened state's, up to about 1 eV under the poorly screened one. In r²SCAN, LAK and PBEsol the hole on Hf109 in the clean stack takes much of an electron from the metal, so its line is a well-screened state's, up to about 1 eV under the poorly screened one.", "r²SCAN": -0.31, "LAK": -0.33, "PBEsol": -0.24}, {"member": "a vacancy of Ti (built at Ti95), in the electrode's outer plane at interface 1: Hf111, 4.1 Å from the defect's centre, with bonds to five O", "note": "With the defect, O105 lies 1.9 Å from its own site in the clean stack. In r²SCAN, LAK and PBEsol the hole on Hf111 with the defect takes much of an electron from the metal, so its line is a well-screened state's, up to about 1 eV under the poorly screened one. In r²SCAN, LAK and PBEsol the hole on Hf111 in the clean stack takes much of an electron from the metal, so its line is a well-screened state's, up to about 1 eV under the poorly screened one.", "r²SCAN": 0.01, "LAK": 0.0, "PBEsol": 0.0}], "agreement": {"margin": 0.1, "all methods": {"on_each_member's_sign": {"agree": 1, "disagree": 0, "too_close_to_tell": 1}, "on_each_pair's_order": {"agree": 1, "disagree": 0}}, "LAK against r²SCAN": {"on_each_member's_sign": {"agree": 1, "disagree": 0, "too_close_to_tell": 1}, "on_each_pair's_order": {"agree": 1, "disagree": 0}, "mean_difference": -0.015, "mean_absolute_difference_as_percent_of_the_mean_size": 9.4, "mean_absolute_difference_in_changes_between_members_as_percent_of_their_mean_size": 3.1}, "PBEsol against r²SCAN": {"on_each_member's_sign": {"agree": 1, "disagree": 0, "too_close_to_tell": 1}, "on_each_pair's_order": {"agree": 1, "disagree": 0}, "mean_difference": 0.03, "mean_absolute_difference_as_percent_of_the_mean_size": 25.0, "mean_absolute_difference_in_changes_between_members_as_percent_of_their_mean_size": 25.0}}}]}